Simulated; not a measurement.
{"formula": "Cs4FeSbCl12", "space_group": "P4/mmm", "property": "magnetic ground state among collinear orders", "method": {"name": "r²SCAN+U+rVV10 (U = 2.5 eV on Fe)", "program": "dft", "known_error": "On oxides and halides with a U in our tests, it told rightly whether a magnet has a net moment or is an antiferromagnet in 158 of 184, missed measured ordered moments by 0.3 μB on average, and gave an order to 10 of 11 that really have none. Its competing phases and elements may have used any of our builds. Put on one zero, their energies agreed within 0.13 meV per atom in nine of ten, but about one magnetic run in fifty ended in another state."}, "notes": ["The moments are spins alone, and a site's is that within a sphere whose radius is about 0.4 of its atom's shortest bond.", "A label such as Cl1 counts that element's sites, in the structure's order.", "The values with spin–orbit coupling rest on a further run, with no atom moved and the spins started along c. All the others leave it out.", "In our tests on five chlorides and bromides, the gap in r²SCAN with a U was up to 1.5 eV too narrow."], "caution": "Some of these results are doubtful; see the notes after them.", "structure": {"cell": {"a": 7.241, "c": 10.153}, "sites": [["Cs", "4i", 0, 0.5, 0.2287], ["Fe", "1a", 0, 0, 0], ["Sb", "1d", 0.5, 0.5, 0.5], ["Cl", "2g", 0, 0, 0.2389], ["Cl", "2h", 0.5, 0.5, 0.2643], ["Cl", "4j", 0.235, 0.235, 0], ["Cl", "4k", 0.2659, 0.2659, 0.5]], "relaxed_in": "r²SCAN+U+rVV10 (U = 2.5 eV on Fe)", "starting_structure": "a calculated one from the Materials Project"}, "values": {"magnetic_order": "antiferromagnetic", "kind_of_order_is_decided_in_this_method": true, "net_moment_μB_per_formula_unit": 0.0, "site_moments_μB": {"Fe": [4.08, -4.08], "Cl1": [0.1, -0.1], "Cl3": [0.1, -0.1]}, "with_spin_orbit": {"sizes_of_spin_moments_μB": {"Fe": 4.08}}, "without_it_on_the_same_k_points": {"sizes_of_spin_moments_μB": {"Fe": 4.08}}, "list_of_orders": [{"order": "the ground state's order (spins opposed in all of the Fe–Fe pairs at 7.24 Å and all at 10.15 Å)", "energy_meV_per_magnetic_atom": -4.0}, {"order": "spins opposed in all of the Fe–Fe pairs at 7.24 Å and none at 10.15 Å", "energy_meV_per_magnetic_atom": -4.0}, {"order": "spins opposed in half of the Fe–Fe pairs at 7.24 Å and none at 10.15 Å", "energy_meV_per_magnetic_atom": -2.0}, {"order": "spins opposed in half of the Fe–Fe pairs at 7.24 Å and all at 10.15 Å", "energy_meV_per_magnetic_atom": -2.0}, {"order": "parallel spins", "energy_meV_per_magnetic_atom": 0}]}, "ground_state": {"method": "r²SCAN+U+rVV10", "program": "dft", "energy_above_hull_meV_per_atom": 0}, "notes_on_the_results": {"notes": ["By their coarse meshes of k-points, the list's energies can be several meV off.", "Spins are opposed in all of the Fe–Fe pairs at 7.24 Å and in all at 10.15 Å. The spins form alternating (111) layers, 4.6 Å apart. With its spins parallel, the net moment is 5.00 μB per formula unit, which counts the spin outside the spheres too.", "This is the lowest state found from seven collinear starts. The list's distances and energies, per Fe, are from rougher runs with fewer k-points, on the structure relaxed from parallel spins. With the full k-points, and relaxed only where that promised a gain, this state lies 4.0 meV per Fe below parallel spins. Relaxing this order promised next to no gain, so its structure is the one to which the parallel start relaxed. The list leaves out further states, from 0.0 up."]}}